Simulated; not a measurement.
{"formula": "Rb3NaF4", "space_group": "I4/mmm", "property": "electric field gradients and quadrupole couplings", "method": {"name": "r²SCAN", "program": "dft", "known_error": "In our tests on 74 crystals, 83 quadrupole couplings of various elements lay typically 10% from the measured ones, and within 25% four times in five, though small ones can be far off."}, "notes": ["The gradients are for atoms at rest. Vzz is the tensor's principal value of largest size. A coupling is the size of eQVzz/h, for the isotope's tabulated quadrupole moment Q (Stone, IAEA, INDC(NDS)-0833, 2021). A site's number counts its element's sites in the structure's order.", "The remaining notes are on the crystal's structure and ground state.", "The gap of a halide in r²SCAN is typically 25 to 35% too narrow, by our tests."], "values": {"sites": {"Rb1": {"Vzz_1e21_V_per_m2": 9.04, "asymmetry": 0.0, "isotope": "87Rb", "quadrupole_coupling_size_MHz": 29.2, "highest_NQR_line_MHz": 14.6}, "Rb2": {"Vzz_1e21_V_per_m2": -2.47, "asymmetry": 0.0, "isotope": "87Rb", "quadrupole_coupling_size_MHz": 7.97, "highest_NQR_line_MHz": 3.98}, "Na": {"Vzz_1e21_V_per_m2": -2.06, "asymmetry": 0.0, "Vzz_axis": "along c (towards a neighbouring F)", "isotope": "23Na", "quadrupole_coupling_size_MHz": 5.19, "highest_NQR_line_MHz": 2.59}, "F1": {"Vzz_1e21_V_per_m2": 2.45, "asymmetry": 0.29}, "F2": {"Vzz_1e21_V_per_m2": 1.63, "asymmetry": 0.0}}}, "structure": {"cell": {"a": 5.451, "c": 10.881}, "sites": [["Rb", "2a", 0, 0, 0], ["Rb", "4d", 0, 0.5, 0.25], ["Na", "2b", 0, 0, 0.5], ["F", "4c", 0, 0.5, 0], ["F", "4e", 0, 0, 0.2912]], "relaxed_in": "r²SCAN", "starting_structure": "a calculated one from the Alexandria database"}, "ground_state": {"method": "r²SCAN", "program": "dft", "energy_above_hull_meV_per_atom": 67, "magnetic_order": "none"}, "run_times": {"this_property": ["r²SCAN single point with electric field gradients (8 atoms, 245 k-points): 9 s on 4 vCPUs (Intel Xeon)."]}}